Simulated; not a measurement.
{"formula": "Mn3Ga2O8", "space_group": "C2/m", "property": "shifts of the vibrations at Γ with pressure", "method": {"name": "harmonic modes at Γ, from force constants by displacements in r²SCAN+U, in cells with 2% less and more volume, with the shape and atoms relaxed, in the same magnetic order", "program": "The DFT code, with our own scripts for the modes and their slopes", "known_error": "We haven't tested a magnet's slopes against measurement, but in 14 insulators without moments, half of 62 measured slopes, all under 10 cm⁻¹ per GPa, were met within 0.4."}, "notes": ["A Grüneisen parameter is −d ln ν/d ln V, and a slope is that times the frequency over the bulk modulus, both at zero pressure and 0 K.", "In our tests, two codes' Grüneisen parameters differed by up to 0.15 for lines above 170 cm⁻¹, and mostly by up to 0.4 for those from 90 to 150, and none under 90 was compared. For a line near 90 cm⁻¹ that pressure softens fast, they were −5.9 and −4.4.", "Polar modes are taken at their transverse frequencies.", "The magnetic order lowers the symmetry, and so splits some lines. Their means are given.", "The cell's angles change too, so the axes' changes needn't add up to the volume's.", "The remaining notes are on the crystal's structure and ground state.", "In our tests on oxides, the gap in r²SCAN with a U missed measured ones by 0.5 eV on average, and was about as often too wide as too narrow.", "r²SCAN+U can choose the wrong magnetic order, or give one to a crystal that really has none."], "structure": {"cell": {"a": 9.516, "b": 5.592, "c": 5.311, "beta": 92.54}, "sites": [["Mn", "2a", 0, 0, 0], ["Mn", "4h", 0, 0.2524, 0.5], ["Ga", "4i", 0.2942, 0, 0.9292], ["O", "4i", 0.0907, 0, 0.325], ["O", "4i", 0.3928, 0, 0.6389], ["O", "8j", 0.1319, 0.2274, 0.882]], "relaxed_in": "r²SCAN+U (U = 1.7 eV on Mn)", "starting_structure": "a calculated one from the Alexandria database"}, "values": {"highest_mode_slope_cm-1_per_GPa": 5.0, "highest_mode_gruneisen_parameter": 0.74, "least_gruneisen_parameter_of_modes_from_50_cm-1": -0.22, "modes": [{"frequency_cm-1": 138, "symmetry": "Bg", "allowed_in": "Raman", "gruneisen_parameter": 3.9, "slope_cm-1_per_GPa": 4.7, "kinetic_energy_and_motion": "Mn 95%"}, {"frequency_cm-1": 152, "symmetry": "Bu", "allowed_in": "infrared", "gruneisen_parameter": 4.1, "slope_cm-1_per_GPa": 5.5, "kinetic_energy_and_motion": "Mn 69%, Ga 20%"}, {"frequency_cm-1": 157, "symmetry": "Ag", "allowed_in": "Raman", "gruneisen_parameter": 0.2, "slope_cm-1_per_GPa": 0.3, "kinetic_energy_and_motion": "Ga 78%, O 22%"}, {"frequency_cm-1": 161, "symmetry": "Au", "allowed_in": "infrared", "gruneisen_parameter": 0.3, "slope_cm-1_per_GPa": 0.4, "kinetic_energy_and_motion": "Ga 42%, Mn 40%, O 18%"}, {"frequency_cm-1": 219, "symmetry": "Bu", "allowed_in": "infrared", "gruneisen_parameter": -0.07, "slope_cm-1_per_GPa": -0.1, "kinetic_energy_and_motion": "O 39%, Mn 32%, Ga 29%"}, {"frequency_cm-1": 220, "symmetry": "Ag", "allowed_in": "Raman", "gruneisen_parameter": 0.29, "slope_cm-1_per_GPa": 0.6, "kinetic_energy_and_motion": "Ga 75%, O 24%"}, {"frequency_cm-1": 256, "symmetry": "Bg", "allowed_in": "Raman", "gruneisen_parameter": 0.99, "slope_cm-1_per_GPa": 2.2, "kinetic_energy_and_motion": "Mn 62%, Ga 20%, O 18%"}, {"frequency_cm-1": 269, "symmetry": "Bu", "allowed_in": "infrared", "gruneisen_parameter": 0.87, "slope_cm-1_per_GPa": 2.0, "kinetic_energy_and_motion": "O 45%, Mn 31%, Ga 24%"}, {"frequency_cm-1": 269, "symmetry": "Ag", "allowed_in": "Raman", "gruneisen_parameter": 0.68, "slope_cm-1_per_GPa": 1.6, "kinetic_energy_and_motion": "O 59%, Ga 33%"}, {"frequency_cm-1": 276, "symmetry": "Au", "allowed_in": "infrared", "gruneisen_parameter": 1.26, "slope_cm-1_per_GPa": 3.1, "kinetic_energy_and_motion": "Mn 54%, O 30%, Ga 16%"}, {"frequency_cm-1": 283, "symmetry": "Bg", "allowed_in": "Raman", "gruneisen_parameter": 0.58, "slope_cm-1_per_GPa": 1.4, "kinetic_energy_and_motion": "Ga 44%, O 33%, Mn 23%"}, {"frequency_cm-1": 314, "symmetry": "Bu", "allowed_in": "infrared", "gruneisen_parameter": 0.69, "slope_cm-1_per_GPa": 1.9, "kinetic_energy_and_motion": "O 50%, Ga 33%, Mn 17%"}, {"frequency_cm-1": 321, "symmetry": "Bg", "allowed_in": "Raman", "gruneisen_parameter": 1.11, "slope_cm-1_per_GPa": 3.1, "kinetic_energy_and_motion": "O 77%, Ga 17%; stretches Ga–O"}, {"frequency_cm-1": 337, "symmetry": "Bu", "allowed_in": "infrared", "gruneisen_parameter": 0.72, "slope_cm-1_per_GPa": 2.1, "kinetic_energy_and_motion": "Mn 50%, O 44%"}, {"frequency_cm-1": 346, "symmetry": "Au", "allowed_in": "infrared", "gruneisen_parameter": 1.32, "slope_cm-1_per_GPa": 4.0, "kinetic_energy_and_motion": "O 91%; stretches Ga–O"}, {"frequency_cm-1": 377, "symmetry": "Bg", "allowed_in": "Raman", "gruneisen_parameter": 1.35, "slope_cm-1_per_GPa": 4.5, "kinetic_energy_and_motion": "O 85%"}, {"frequency_cm-1": 396, "symmetry": "Ag", "allowed_in": "Raman", "gruneisen_parameter": 1.22, "slope_cm-1_per_GPa": 4.2, "kinetic_energy_and_motion": "O 94%"}, {"frequency_cm-1": 418, "symmetry": "Ag", "allowed_in": "Raman", "gruneisen_parameter": 0.62, "slope_cm-1_per_GPa": 2.3, "kinetic_energy_and_motion": "O 50%, Mn 44%"}, {"frequency_cm-1": 419, "symmetry": "Bu", "allowed_in": "infrared", "gruneisen_parameter": 1.02, "slope_cm-1_per_GPa": 3.7, "kinetic_energy_and_motion": "O 78%, Mn 18%; stretches Ga–O"}, {"frequency_cm-1": 423, "symmetry": "Au", "allowed_in": "infrared", "gruneisen_parameter": 1.24, "slope_cm-1_per_GPa": 4.6, "kinetic_energy_and_motion": "O 89%"}, {"frequency_cm-1": 460, "symmetry": "Bg", "allowed_in": "Raman", "gruneisen_parameter": -0.22, "slope_cm-1_per_GPa": -0.9, "kinetic_energy_and_motion": "O 100%; stretches Mn–O"}, {"frequency_cm-1": 486, "symmetry": "Ag", "allowed_in": "Raman", "gruneisen_parameter": 0.94, "slope_cm-1_per_GPa": 4.0, "kinetic_energy_and_motion": "O 70%, Mn 28%; stretches Mn–O"}, {"frequency_cm-1": 491, "symmetry": "Bu", "allowed_in": "infrared", "gruneisen_parameter": 0.51, "slope_cm-1_per_GPa": 2.2, "kinetic_energy_and_motion": "O 57%, Mn 40%; stretches Mn–O"}, {"frequency_cm-1": 511, "symmetry": "Au", "allowed_in": "infrared", "gruneisen_parameter": 1.11, "slope_cm-1_per_GPa": 5.0, "kinetic_energy_and_motion": "O 71%, Mn 24%; stretches Mn–O and Ga–O"}, {"frequency_cm-1": 517, "symmetry": "Bu", "allowed_in": "infrared", "gruneisen_parameter": 0.38, "slope_cm-1_per_GPa": 1.7, "kinetic_energy_and_motion": "O 76%; stretches Mn–O and Ga–O"}, {"frequency_cm-1": 532, "symmetry": "Ag", "allowed_in": "Raman", "gruneisen_parameter": 0.64, "slope_cm-1_per_GPa": 3.0, "kinetic_energy_and_motion": "O 99%; stretches Ga–O"}, {"frequency_cm-1": 548, "symmetry": "Bu", "allowed_in": "infrared", "gruneisen_parameter": 0.91, "slope_cm-1_per_GPa": 4.4, "kinetic_energy_and_motion": "O 62%, Mn 35%; stretches Mn–O"}, {"frequency_cm-1": 549, "symmetry": "Bg", "allowed_in": "Raman", "gruneisen_parameter": 0.53, "slope_cm-1_per_GPa": 2.6, "kinetic_energy_and_motion": "O 88%; stretches Mn–O"}, {"frequency_cm-1": 565, "symmetry": "Au", "allowed_in": "infrared", "gruneisen_parameter": 0.38, "slope_cm-1_per_GPa": 1.9, "kinetic_energy_and_motion": "O 74%, Mn 26%; stretches Mn–O"}, {"frequency_cm-1": 618, "symmetry": "Au", "allowed_in": "infrared", "gruneisen_parameter": 0.37, "slope_cm-1_per_GPa": 2.0, "kinetic_energy_and_motion": "O 97%; stretches Mn–O"}, {"frequency_cm-1": 618, "symmetry": "Ag", "allowed_in": "Raman", "gruneisen_parameter": 0.12, "slope_cm-1_per_GPa": 0.7, "kinetic_energy_and_motion": "O 89%; stretches Mn–O"}, {"frequency_cm-1": 624, "symmetry": "Bu", "allowed_in": "infrared", "gruneisen_parameter": 0.79, "slope_cm-1_per_GPa": 4.3, "kinetic_energy_and_motion": "O 94%; stretches Ga–O and Mn–O"}, {"frequency_cm-1": 628, "symmetry": "Bg", "allowed_in": "Raman", "gruneisen_parameter": 0.84, "slope_cm-1_per_GPa": 4.6, "kinetic_energy_and_motion": "O 98%; stretches Ga–O and Mn–O"}, {"frequency_cm-1": 688, "symmetry": "Ag", "allowed_in": "Raman", "gruneisen_parameter": 0.72, "slope_cm-1_per_GPa": 4.3, "kinetic_energy_and_motion": "O 99%; stretches Ga–O and Mn–O"}, {"frequency_cm-1": 732, "symmetry": "Bu", "allowed_in": "infrared", "gruneisen_parameter": 0.74, "slope_cm-1_per_GPa": 4.7, "kinetic_energy_and_motion": "O 86%; stretches Mn–O and Ga–O"}, {"frequency_cm-1": 767, "symmetry": "Ag", "allowed_in": "Raman", "gruneisen_parameter": 0.74, "slope_cm-1_per_GPa": 5.0, "kinetic_energy_and_motion": "O 95%; stretches Ga–O and Mn–O"}], "bulk_modulus_GPa": 114, "percent_change_of_axes_for_1_percent_of_volume": {"a": 0.38, "b": 0.15, "c": 0.46}}, "ground_state": {"method": "r²SCAN+U", "program": "dft", "energy_above_hull_meV_per_atom": 12, "magnetic_order": "antiferromagnetic"}, "notes_on_the_results": {"notes": ["A separate calculation of its harmonic spectrum, by frozen waves, found no imaginary mode at its own wavevectors."]}, "run_times": {"this_property": ["r²SCAN+U relaxation in a fixed cell, 11 runs (26 atoms, 147 k-points, spin-polarised): from 33 s (2 steps) to 77 s (5 steps) on 16 vCPUs (AMD EPYC), summing to 11 min.", "r²SCAN+U finite-difference Γ-point phonons with their ground state, 3 runs (26 atoms, 60 k-points, spin-polarised): 18 to 23 min each on 16 vCPUs (Intel Xeon), summing to 63 min.", "Together these used 20 vCPU-hours."]}}